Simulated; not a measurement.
{"formula": "Cs2Se4S", "space_group": "P-1", "property": "refractive index and optical absorption", "method": {"name": "r²SCAN+rVV10 by independent particles, moved to HSE06's gap, without excitons, local fields, phonons or spin–orbit coupling", "program": "dft", "known_error": "In our tests on 54 crystals with direct gaps over 1.2 eV, it missed the refractive index measured below the gap by 3% on average, while Abbe numbers were about a quarter too high, and absorption near the edge was often only half the measured."}, "notes": ["Local fields, which are strong in a molecule or a molecular ion, would lower the index most along its bonds, and can halve the birefringence.", "The onsets share the error of HSE06's gap. In our tests on 150 semiconductors to which it gave 1 to 4 eV, HSE06 missed the measured gap by 0.3 eV on average, and was up to about 1 eV too narrow in ionic ones.", "Coordinates of k are in the reciprocal axes of the conventional cell."], "caution": "The crystal's structure or ground state is in some doubt; see the notes after the results.", "values": {"refractive_index_at_long_wavelengths": 2.44, "electronic_permittivity": 5.97, "refractive_index_at_589_nm": 2.96, "refractive_index_at_589_nm_by_polarisation": {"at 32° from c": 2.25, "at 22° from a": 2.32, "at 50° from b": 4.0}, "birefringence_at_long_wavelengths": 0.802, "birefringence_at_589_nm": 1.751, "abbe_number": null, "onset_of_direct_absorption_at_1_per_μm_eV": 1.55, "onset_above_band_gap_eV": 0.09, "onset_of_direct_absorption_at_10_per_μm_eV": 2.17, "direct_absorption_at_589_nm_per_μm": 5.7, "efficiency_of_an_ideal_solar_cell_0.5_μm_thick_by_direct_absorption_percent": 28.1}, "structure": {"cell": {"a": 7.133, "b": 7.914, "c": 9.403, "alpha": 108.14, "beta": 103.15, "gamma": 100.7}, "sites": [["Cs", "2i", 0.218, 0.1802, 0.3673], ["Cs", "2i", 0.2588, 0.5767, 0.8033], ["Se", "2i", 0.0783, 0.2372, 0.9513], ["Se", "2i", 0.2542, 0.5117, 0.167], ["Se", "2i", 0.2405, 0.7849, 0.5002], ["Se", "2i", 0.4089, 0.066, 0.7198], ["S", "2i", 0.2913, 0.0603, 0.9222]], "relaxed_in": "r²SCAN+rVV10", "starting_structure": "a calculated one from the Alexandria database"}, "ground_state": {"method": "r²SCAN+rVV10", "program": "dft", "energy_above_hull_meV_per_atom": 30, "magnetic_order": "none"}, "notes_on_the_results": {"notes": ["Every transition is moved up by 0.58 eV, which makes the least direct gap 1.50 eV, as in HSE06. The band gap in HSE06 is 1.46 eV, and without phonons nothing is absorbed between the two.", "The transition across r²SCAN+rVV10's least direct gap, at a point near k = (0.13, −0.17, 0.17), is weak: its Kane energy 2|p|²/m is 0.02 eV, as a mean over polarisations. The first transition at that point whose mean Kane energy is 1 eV or more lies 1.10 eV higher.", "Some polarisation reaches 1 per μm at 1.53 eV, and at 1.97 eV all of them do, a spread of 0.44 eV. The first polarisation lies at 33° from c and the last nearly perpendicular to the ac plane, 77° apart.", "Up to 9 eV, the mean ε₂, smoothed by 0.1 eV, has 5 peaks, of which the lowest in energy and the most prominent are 4.2 at 2.7 eV, 5.5 at 3.6 eV, 4.2 at 4.5 eV and 5.8 at 7.7 eV.", "Light of 589 nm lies above the direct gap, so the index there is the real part of a complex one, which we haven't tested and which can change fast with the wavelength. The mean index doesn't rise from 656 nm to 486, where it is 2.87 and 2.79, so it has no Abbe number.", "Sunlight (AM1.5G) offers 30.4 mA/cm² above the band gap of 1.46 eV, of which a film 500 nm thick on a mirror, with no reflection at its front, absorbs 26.3. With only the radiative loss of a perfect absorber with that gap, a film's efficiency would be 28.1%.", "The remaining notes are on the crystal's structure and ground state.", "The crystal's relaxation moved far from the starting structure.", "At its size, the gap in r²SCAN+rVV10 is typically 20 to 40% too narrow, by our tests, and can be under half the real one."]}, "run_times": {"this_property": ["HSE06 single point with band energies (14 atoms, 36 k-points, bands at 9 k-points): 44 s on 32 vCPUs (Intel Xeon).", "r²SCAN+rVV10 single point with independent-particle optics (14 atoms, 80 k-points, 169 bands, k·p interpolation between the k-points): 82 s on 16 vCPUs (Intel Xeon).", "r²SCAN+rVV10 single point with independent-particle optics (14 atoms, 80 k-points, 1 k-point for the optics, 24 empty bands): 36 s on 16 vCPUs (Intel Xeon).", "Together these used 55 vCPU-minutes."]}}